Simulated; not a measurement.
{"title": "Diffusion of La through V₂N, by V vacancies", "series": ["Guests in V₂N, on the V site", "La in conducting nitrides, on a metal's site"], "method": "Plane-wave PAW DFT in our DFT code, in a neutral periodic cell of the ideal crystal, of fixed size, at 0 K, with no zero-point energy or spin–orbit coupling. The learned potentials PET-MAD-S 1.6 and PET-OMat-S 1.0 proposed starting structures, and give none of the values. r²SCAN relaxed them with quicker settings: a 2×2×2 k-mesh, a smearing of 0.2 eV, coarser grids, larger cores for a host's late metals, and plane waves that fade out around 390 eV. r²SCAN's energies are single points at those structures, on a 6×6×6 mesh (interpolated from a coarser one) with that cutoff at 510 eV and a search for lower electronic and magnetic states, and are extrapolated from a smearing of 0.1 eV to none. PBEsol, RPBE and optB86b-vdW gave single points on the coarse mesh, with spin only where r²SCAN has moments and with those structures stretched to each one's own lattice, and take r²SCAN's correction for the mesh. As a second code, VASP repeated r²SCAN's single points on the coarse mesh, at 600 eV and with its own PAW datasets, and takes the same correction. It's left out where its run seems to have lost the guest's moment, or didn't converge.", "search": "As the barrier was high, each potential led a search of its own. In the one that is kept, the potential found 28 forms and tried 161 paths between them. Over both, r²SCAN made 36 relaxations, screened the saddles that could matter by single points, and made 21 climbing-image elastic bands, from bent starts. No saddle's vibrations were calculated. The search allows one vacancy, within 5.0 Å of the guest, and at most one host atom on a wrong site, so it leaves out clusters of vacancies. This is diffusion through the perfect lattice, while in a real film grain boundaries are often much faster.", "definitions": "The migration barrier is the highest saddle of the lowest path found on which the guest can travel without end, over the defect's lowest form. The pair has to travel as a whole, so the vacancy must also get round the guest, or leave it and come back. A binding energy is positive where the two attract. The activation energies are the highest saddle over the lone guest on its site, with and without the cost of making the vacancy, and hold at low temperature while few guests are paired. But where a vacancy costs less than the binding energy, most guests on these sites are paired in equilibrium, so the one with equilibrium vacancies counts from the pair, and equals the migration barrier. Clusters aren't allowed for. A guest that prefers another sort of site has to pay that difference too. A removed host atom goes to a reservoir at either of two limits. Each is where the host meets that pure element (body-centred cubic V; N₂ gas) or, if that comes first, where the other element's vacancies cost nothing. Each method has its own limits, which are named as in r²SCAN. These are outer bounds, which ignore antisites, the host's other compounds and any that the guest would form. A relaxation volume is by how much the defect would swell the crystal at a fixed shape (which the bulk modulus also assumes), and directions are on the conventional cell's three axes.", "known_errors": "Against measurements, the main method's activation energies with equilibrium vacancies, taken at a pure element's chemical potential or midway between the two and not at these records' narrower limits, were 51% off on average (2.25 eV, and at worst 101% too high, for Mo in MoSi₂) for 10 cases in TiC, ZrC, NbC, NiAl, MoSi₂, TiSi₂, CoSi₂ and TiN, and 9 were too high. That misses our mark for the values. The other functionals erred alike. The cell's size and the search's limits explain a part. The rest, which wasn't tested, is probably that real samples are off stoichiometry, and diffuse by clusters of defects or along boundaries. So diffusion in a real film may be many decades faster. The barrier wasn't checked apart from the other terms. In tests, a final mesh 1.6 times as dense moved 9 barriers by 0.01 eV on average (0.4% of their size, and 0.03 eV at most), and 21 vacancies' formation energies by 0.03 eV on average (1.4% of their size, and 0.13 eV at most). Cells of twice the size moved 14 barriers by 0.09 eV on average (3.0% of their size, and 0.39 eV at most), and 12 vacancies' formation energies by 0.07 eV on average (2.3% of their size, and 0.29 eV at most). VASP in our DFT code's place moved 7 barriers by 0.01 eV on average (0.3% of their size, and 0.02 eV at most), and 4 vacancies' formation energies by 0.01 eV on average (0.3% of their size, and 0.02 eV at most). The search can miss a lower path or form. Of 53 routes that a test searched again, twice as hard and with other potentials, 4 ended with a saddle or a resting form over 0.1 eV lower, and 2 with one that much higher, by up to 23% of the barrier. Binding energies are less sure in proportion. The denser mesh moved 7 of them by 0.03 eV on average (9% of their size, and 0.06 eV at most), and the larger cells moved 10 by 0.04 eV (10%, and 0.14 eV at most).", "host": {"name": "V₂N", "structure": "ε-Fe₂N type, a hexagonal metal with half its octahedral holes filled", "space_group": "P-31m (162)", "r²SCAN lattice constants, Å": [4.876, 4.876, 4.515], "r²SCAN bulk modulus, GPa": 287, "supercell": "108 sites, at least 10.75 Å from their images", "formation energy, eV per atom": {"r²SCAN": -1.1, "PBEsol": -1.12, "RPBE": -0.85, "optB86b-vdW": -1.1, "r²SCAN in VASP": -1.1}, "r²SCAN mean Bader charges, e": {"V": 0.89, "N": -1.79}, "r²SCAN chemical potentials, in eV from the pure elements'": {"V-rich": {"V": 0.0, "N": -3.29}, "N-rich": {"V": -1.64, "N": 0.0}}}, "values": {"migration barrier, eV": {"r²SCAN": 4.75, "PBEsol": 4.88, "RPBE": 4.31, "optB86b-vdW": 4.63, "r²SCAN in VASP": 4.73}, "vacancy's formation energy, eV": {"against pure V": {"r²SCAN": 2.77, "PBEsol": 3.0, "RPBE": 2.48, "optB86b-vdW": 2.88, "r²SCAN in VASP": 2.76}, "V-rich": {"r²SCAN": 2.77, "PBEsol": 3.0, "RPBE": 2.48, "optB86b-vdW": 2.88, "r²SCAN in VASP": 2.76}, "N-rich": {"r²SCAN": 1.13, "PBEsol": 1.31, "RPBE": 1.21, "optB86b-vdW": 1.23, "r²SCAN in VASP": 1.11}}, "activation energy with equilibrium vacancies, eV": {"V-rich": {"r²SCAN": 4.75, "PBEsol": 4.88, "RPBE": 4.31, "optB86b-vdW": 4.63, "r²SCAN in VASP": 4.73}, "N-rich": {"r²SCAN": 4.75, "PBEsol": 4.88, "RPBE": 4.31, "optB86b-vdW": 4.63, "r²SCAN in VASP": 4.73}}, "binding energy of the lowest pair, eV": {"r²SCAN": 3.44, "PBEsol": 3.37, "RPBE": 2.97, "optB86b-vdW": 3.28, "r²SCAN in VASP": 3.42}, "activation energy at a fixed concentration of vacancies, eV": {"r²SCAN": 1.31, "PBEsol": 1.51, "RPBE": 1.34, "optB86b-vdW": 1.35, "r²SCAN in VASP": 1.31}, "r²SCAN binding energy of a pair 4.87 Å apart, partly with the quicker settings, eV": 0.04, "the path's highest hop that moves the guest": {"in which": "an atom of V moves 2.67 Å and the guest moves 1.12 Å", "its top over the lowest pair, eV": {"r²SCAN": 3.98, "PBEsol": 4.03, "RPBE": 3.78, "optB86b-vdW": 3.89, "r²SCAN in VASP": 3.97}}, "directions": "That barrier is for travel within the (0 0 1) plane or any equivalent. A vacancy that goes further than 5.0 Å from the guest wasn't tried, and might open more directions at that barrier.", "migration barrier in all three dimensions (an upper bound), eV": {"r²SCAN": 4.95, "PBEsol": 5.11, "RPBE": 4.56, "optB86b-vdW": 4.88, "r²SCAN in VASP": 4.95}, "agreement": "r²SCAN, PBEsol, RPBE and optB86b-vdW put the migration barrier from 4.31 to 4.88 eV, a spread of 12% of r²SCAN's value."}, "rates": {"about": "Each is log₁₀ of a rate in s⁻¹, as ν exp(−E/kT) with that functional's energy. ν is 5.5 THz, the frequency in a sine-shaped well of the limiting hop's r²SCAN height, length and mass. That leaves out the entropy and the number of equivalent hops, which can add two or more decades, and an error of 0.1 eV is 0.75 decades at 400 °C.", "one pair's passages over the highest saddle": {"100 °C": {"r²SCAN": -51.4, "PBEsol": -53.1, "RPBE": -45.4, "optB86b-vdW": -49.9}, "400 °C": {"r²SCAN": -22.8, "PBEsol": -23.8, "RPBE": -19.5, "optB86b-vdW": -22.0}, "800 °C": {"r²SCAN": -9.6, "PBEsol": -10.2, "RPBE": -7.5, "optB86b-vdW": -9.0}}}, "the lowest form, in r²SCAN": {"form": "The guest lies off the sites, 1.36 Å from the nearest. Empty sites: V (1.4 Å from the guest), V (1.4 Å from the guest).", "guest's nearest atoms' distances, Å": {"N": [2.51, 2.51, 2.64, 2.64, 2.64, 2.64], "V": [2.61, 2.61, 2.61, 2.61, 3.19, 3.19, 3.19, 3.19]}, "guest's Bader charge, e": 1.11, "guest's Bader volume, Å³": 17.6, "guest's moment, μB": 0.0, "relaxation volume, Å³": 7.2, "atoms around the guest (x y z from it, Å)": "N -1.26 2.18 0.08; N 1.26 -2.18 -0.07; V 0.40 2.29 1.19; V -2.18 0.80 1.19; V -0.40 -2.29 -1.19; V 2.18 -0.80 -1.19; N -1.22 -0.76 -2.22; N 1.26 0.68 -2.22; N -1.26 -0.68 2.22; N 1.22 0.76 2.22; V -2.87 -0.77 -1.15; V 2.10 2.10 -1.15; V 2.87 0.77 1.15; V -2.10 -2.10 1.15; V 0.41 -0.70 -3.33; V -0.40 0.70 3.33"}, "the highest saddle, in r²SCAN": {"on a hop in which": "an atom of V moves 2.66 Å", "that atom's nearest atoms' distances, Å": {"N": [1.93, 2.07], "V": [2.28, 2.49]}, "guest's nearest atoms' distances, Å": {"N": [2.23, 2.28, 2.37], "V": [2.76, 2.83, 2.84, 2.88]}, "guest's Bader charge, e": 1.02, "guest's Bader volume, Å³": 17.7, "guest's moment, μB": 0.0, "relaxation volume, Å³": 14.4, "atoms around the guest (x y z from it, Å)": "N -0.58 -1.54 -1.50; N -0.66 1.78 1.25; N 1.98 0.11 -1.29; V -1.33 0.29 2.40; V -1.44 0.00 -2.43; V 0.23 -2.83 -0.11; V 1.08 -1.35 2.30; V -2.35 1.70 0.10; V 1.06 1.59 2.24; V 1.11 -1.29 -2.42; V 2.74 -1.28 -0.06; V 1.11 1.52 -2.40; V 0.26 3.05 0.02; N -2.90 0.06 -1.00; V 2.72 1.55 -0.11; V -3.01 -0.77 0.90; N 1.84 -2.67 1.05"}, "path": {"about": "Energies here are r²SCAN's with the quicker settings, over form A, which is the lowest with the final ones. These hops can be repeated without end, and each round advances the guest by 2.44 Å along [1 1 0] on average.", "forms": {"A": {"energy, eV": 0.0, "form": "The guest lies off the sites, 1.36 Å from the nearest. Empty sites: V (1.4 Å from the guest), V (1.4 Å from the guest)."}, "B": {"energy, eV": 3.46, "form": "The guest is on a site of V, 0.25 Å from its centre. Empty site: V (4.6 Å from the guest)."}, "C": {"energy, eV": 2.19, "form": "The guest lies off the sites, 0.89 Å from the nearest. Empty sites: V (0.9 Å from the guest), V (2.1 Å from the guest)."}, "D": {"energy, eV": 2.54, "form": "The guest is on a site of V, 0.48 Å from its centre. Empty site: V (2.3 Å from the guest)."}, "E": {"energy, eV": 3.47, "form": "The guest is on a site of V, 0.21 Å from its centre. Empty site: V (4.8 Å from the guest)."}, "F": {"energy, eV": 2.33, "form": "The guest lies off the sites, 0.8 Å from the nearest. Empty or shared sites: V (0.8 Å from the guest), N (1.5 Å from the guest), V (2.0 Å from the guest). An atom of N (2.3 Å from the guest) lies off the sites, 1.81 Å from an atom of V."}, "G": {"energy, eV": 1.73, "form": "The guest lies off the sites, 0.79 Å from the nearest. Empty sites: V (0.8 Å from the guest), V (2.1 Å from the guest)."}}, "hops": [{"from": "A", "to": "B", "in which": "an atom of V moves 2.67 Å and the guest moves 1.12 Å", "top, eV": 3.98}, {"from": "B", "to": "C", "in which": "an atom of V moves 2.53 Å", "top, eV": 4.45}, {"from": "C", "to": "D", "in which": "the guest moves 1.59 Å", "top, eV": 2.65}, {"from": "D", "to": "E", "in which": "an atom of V moves 2.66 Å", "top, eV": 4.79}, {"from": "E", "to": "F", "in which": "an atom of V moves 2.79 Å and an atom of N moves 1.35 Å", "top, eV": 4.65}, {"from": "F", "to": "G", "in which": "an atom of N moves 1.45 Å", "top, eV": 2.71}, {"from": "G", "to": "G", "in which": "the guest moves 1.51 Å", "top, eV": 1.9}, {"from": "G", "to": "F", "in which": "an atom of N moves 1.45 Å", "top, eV": 2.71}, {"from": "F", "to": "E", "in which": "an atom of V moves 2.79 Å and an atom of N moves 1.35 Å", "top, eV": 4.65}, {"from": "E", "to": "D", "in which": "an atom of V moves 2.66 Å", "top, eV": 4.79}, {"from": "D", "to": "C", "in which": "the guest moves 1.59 Å", "top, eV": 2.65}, {"from": "C", "to": "B", "in which": "an atom of V moves 2.53 Å", "top, eV": 4.45}, {"from": "B", "to": "A", "in which": "an atom of V moves 2.67 Å and the guest moves 1.12 Å", "top, eV": 3.98}]}, "run_times": ["r²SCAN relaxation of the perfect supercell, in our DFT code (108 atoms): 55 s on 16 vCPUs (AMD EPYC).", "r²SCAN single points at the full cutoff, on the fine mesh with a search for lower electronic states, and on the coarse mesh, in our DFT code, 2 runs (107 to 108 atoms): 657 to 684 s each on 16 vCPUs (AMD EPYC).", "single points in PBEsol, RPBE, optB86b-vdW, in our DFT code, 2 runs (107 to 108 atoms): 103 to 105 s each on 8 vCPUs (AMD EPYC).", "relaxations of a reference crystal or molecule in each functional, in our DFT code, 8 runs (1 to 9 atoms): 8 to 49 s each on 8 vCPUs (AMD EPYC).", "a search for forms and paths with the learned potential PET-MAD-S 1.6, which only proposes structures (107 atoms): 1,209 s on 8 vCPUs (AMD EPYC).", "a stretch of the search for the lowest path, which is many r²SCAN relaxations and elastic bands, in our DFT code, 2 runs (107 atoms): 196 to 245 s each on one H100.", "a search for forms and paths with the learned potential PET-OMat-S 1.0, which only proposes structures (107 atoms): 960 s on 8 vCPUs (Intel Xeon).", "r²SCAN single points at the full cutoff, on the fine mesh with a search for lower electronic states, and on the coarse mesh, in our DFT code, 7 runs (107 to 108 atoms): 41 to 61 s each on one H100.", "single points in PBEsol, RPBE, optB86b-vdW, in our DFT code, 2 runs (107 to 108 atoms): 14 to 120 s each on one H100.", "a search for single sites' forms with the learned potential PET-MAD-S 1.6, which only proposes structures, 2 runs (107 to 108 atoms): 74 to 533 s each on 4 vCPUs (AMD EPYC).", "r²SCAN relaxations of one site, in our DFT code, 2 runs (107 to 108 atoms): 101 to 436 s each on 8 vCPUs (AMD EPYC, AMD EPYC 9755)."]}